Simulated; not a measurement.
{"formula": "Zr4SnS8", "space_group": "R-3m", "property": "electric field gradients and quadrupole couplings", "method": {"name": "r²SCAN", "program": "dft", "known_error": "In our tests on 74 crystals, 83 quadrupole couplings of various elements lay typically 10% from the measured ones, and within 25% four times in five, though small ones can be far off."}, "notes": ["The gradients are for atoms at rest. Vzz is the tensor's principal value of largest size. A coupling is the size of eQVzz/h, for the isotope's tabulated quadrupole moment Q (Stone, IAEA, INDC(NDS)-0833, 2021). A site's number counts its element's sites in the structure's order.", "Spin–orbit coupling is left out, which can move the gradients at and beside Sn. In our tests it moved some heavy elements' by next to nothing, and Bi's in Bi₂Se₃ by over half."], "caution": "Some of these results are doubtful; see the notes after them.", "structure": {"cell": {"a": 7.28, "c": 20.547}, "sites": [["Zr", "3a", 0, 0, 0], ["Zr", "9e", 0.5, 0, 0], ["Sn", "3b", 0, 0, 0.5], ["S", "6c", 0, 0, 0.2621], ["S", "18h", 0.1669, 0.8331, 0.0744]], "relaxed_in": "r²SCAN", "starting_structure": "a calculated one from the Alexandria database"}, "values": {"sites": {"Zr1": {"Vzz_1e21_V_per_m2": -1.73, "asymmetry": 0.0, "isotope": "91Zr", "quadrupole_coupling_size_MHz": 7.34, "highest_NQR_line_MHz": 2.2}, "Zr2": {"Vzz_1e21_V_per_m2": -2.97, "asymmetry": 0.51, "isotope": "91Zr", "quadrupole_coupling_size_MHz": 12.6, "highest_NQR_line_MHz": 3.62}, "Sn": {"Vzz_1e21_V_per_m2": -2.4, "asymmetry": 0.0}, "S1": {"Vzz_1e21_V_per_m2": -0.1, "asymmetry": 0.0, "Vzz_axis": "along c", "isotope": "33S", "quadrupole_coupling_size_MHz": 0.172, "highest_NQR_line_MHz": 0.086}, "S2": {"Vzz_1e21_V_per_m2": 4.39, "asymmetry": 0.07, "Vzz_axis": "along its bonds to Sn and Zr", "isotope": "33S", "quadrupole_coupling_size_MHz": 7.36, "highest_NQR_line_MHz": 3.69}}}, "ground_state": {"method": "r²SCAN", "program": "dft", "energy_above_hull_meV_per_atom": 65, "magnetic_order": "none"}, "notes_on_the_results": {"notes": ["At S1, a coarser mesh of k-points changes the gradient by 12%.", "By Löwdin's projections, S1's p orbital along the axis of Vzz holds 1.58 electrons, and the two across it 1.54 each on average; S2's p orbital along the axis of Vzz holds 1.49 electrons, and the two across it 1.59 each on average. These counts move charge from anions to cations, so they compare only between sites with like neighbours, and to about 0.03 electron. In our tests an imbalance of under 0.2 electron followed the gradient poorly.", "At Zr1, Zr2 and Sn, a coarser mesh of k-points may change the gradient by up to a quarter, or by 0.04 × 10²¹ V/m² where it is small."]}, "run_times": {"this_property": ["r²SCAN single point with electric field gradients, 2 runs (13 atoms): 7 s (7×7×7 k-mesh) and 10 s (9×9×9 k-mesh) on 16 vCPUs (AMD EPYC).", "r²SCAN single point (13 atoms, 7×7×7 k-mesh): 5 s on 16 vCPUs (AMD EPYC).", "Together these used 5.9 vCPU-minutes."]}}